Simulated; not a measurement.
{"formula": "Ba3Bi2TeO9", "space_group": "P-3c1", "property": "shifts of the vibrations at Γ with pressure", "method": {"name": "harmonic modes at Γ, from force constants by perturbation theory in r²SCAN, in cells with 2% less and more volume, with the shape and atoms relaxed", "program": "The DFT code, with our own scripts for the modes and their slopes", "known_error": "In our tests on 14 insulators without moments, half of 62 measured slopes, all under 10 cm⁻¹ per GPa, were met within 0.4, and nine in ten within 1.1."}, "notes": ["A Grüneisen parameter is −d ln ν/d ln V, and a slope is that times the frequency over the bulk modulus, both at zero pressure and 0 K.", "Under 50 cm⁻¹ neither a Grüneisen parameter nor a slope counts as a value, since a small error in the forces can change them much.", "In our tests, two codes' Grüneisen parameters differed by up to 0.15 for lines above 170 cm⁻¹, and mostly by up to 0.4 for those from 90 to 150, and none under 90 was compared. For a line near 90 cm⁻¹ that pressure softens fast, they were −5.9 and −4.4.", "Polar modes are taken at their transverse frequencies.", "Wavevectors q are in the reciprocal axes of the conventional cell.", "The vibrations are calculated without spin–orbit coupling, which can shift them with such heavy atoms.", "The remaining notes are on the crystal's structure and ground state.", "With spin–orbit coupling a gap in r²SCAN is usually too narrow, so it needn't be nearer the real one than the gap without."], "caution": "Some of these results are doubtful; see the notes after them.", "structure": {"cell": {"a": 6.212, "c": 14.819}, "sites": [["Ba", "2a", 0, 0, 0.25], ["Ba", "4d", "1/3", "2/3", 0.081], ["Bi", "4d", "1/3", "2/3", 0.3324], ["Te", "2b", 0, 0, 0], ["O", "6f", 0.4459, 0, 0.25], ["O", "12g", 0.0759, 0.2857, 0.9248]], "relaxed_in": "r²SCAN", "starting_structure": "a measured one from the Crystallography Open Database"}, "values": {"highest_mode_slope_cm-1_per_GPa": 6.4, "highest_mode_gruneisen_parameter": 0.99, "least_gruneisen_parameter_of_modes_from_50_cm-1": 0.31, "modes": [{"frequency_cm-1": 9, "symmetry": "Eg", "allowed_in": "Raman", "gruneisen_parameter": null, "slope_cm-1_per_GPa": null, "kinetic_energy_and_motion": "O 62%, Ba 26%"}, {"frequency_cm-1": 37, "symmetry": "Eg", "allowed_in": "Raman", "gruneisen_parameter": null, "slope_cm-1_per_GPa": null, "kinetic_energy_and_motion": "Bi 40%, O 39%, Ba 21%"}, {"frequency_cm-1": 51, "symmetry": "Eg", "allowed_in": "Raman", "gruneisen_parameter": 3.7, "slope_cm-1_per_GPa": 1.8, "kinetic_energy_and_motion": "O 50%, Ba 34%, Bi 15%"}, {"frequency_cm-1": 54, "symmetry": "Eu", "allowed_in": "infrared", "gruneisen_parameter": 8.8, "slope_cm-1_per_GPa": 4.7, "kinetic_energy_and_motion": "O 42%, Ba 33%, Bi 17%"}, {"frequency_cm-1": 61, "symmetry": "Eu", "allowed_in": "infrared", "gruneisen_parameter": 2.0, "slope_cm-1_per_GPa": 1.2, "kinetic_energy_and_motion": "Ba 64%, Te 16%"}, {"frequency_cm-1": 66, "symmetry": "A2u", "allowed_in": "infrared", "gruneisen_parameter": 3.7, "slope_cm-1_per_GPa": 2.4, "kinetic_energy_and_motion": "Ba 71%"}, {"frequency_cm-1": 67, "symmetry": "A1g", "allowed_in": "Raman", "gruneisen_parameter": 2.0, "slope_cm-1_per_GPa": 1.3, "kinetic_energy_and_motion": "Ba 82%, Bi 17%"}, {"frequency_cm-1": 72, "symmetry": "A2g", "allowed_in": "neither Raman nor infrared", "gruneisen_parameter": 4.8, "slope_cm-1_per_GPa": 3.4, "kinetic_energy_and_motion": "Bi 54%, Ba 38%"}, {"frequency_cm-1": 78, "symmetry": "A1u", "allowed_in": "neither Raman nor infrared", "gruneisen_parameter": 3.1, "slope_cm-1_per_GPa": 2.3, "kinetic_energy_and_motion": "Ba 92%"}, {"frequency_cm-1": 82, "symmetry": "A2u", "allowed_in": "infrared", "gruneisen_parameter": 6.9, "slope_cm-1_per_GPa": 5.5, "kinetic_energy_and_motion": "Ba 68%, O 15%"}, {"frequency_cm-1": 83, "symmetry": "A2g", "allowed_in": "neither Raman nor infrared", "gruneisen_parameter": 4.7, "slope_cm-1_per_GPa": 3.8, "kinetic_energy_and_motion": "Ba 85%"}, {"frequency_cm-1": 91, "symmetry": "A2g", "allowed_in": "neither Raman nor infrared", "gruneisen_parameter": 0.9, "slope_cm-1_per_GPa": 0.8, "kinetic_energy_and_motion": "Ba 73%, Bi 22%"}, {"frequency_cm-1": 106, "symmetry": "Eu", "allowed_in": "infrared", "gruneisen_parameter": 2.2, "slope_cm-1_per_GPa": 2.3, "kinetic_energy_and_motion": "Ba 75%"}, {"frequency_cm-1": 108, "symmetry": "Eg", "allowed_in": "Raman", "gruneisen_parameter": 2.7, "slope_cm-1_per_GPa": 2.8, "kinetic_energy_and_motion": "Ba 70%, O 20%"}, {"frequency_cm-1": 111, "symmetry": "A2u", "allowed_in": "infrared", "gruneisen_parameter": 3.2, "slope_cm-1_per_GPa": 3.5, "kinetic_energy_and_motion": "Bi 43%, O 22%, Ba 21%"}, {"frequency_cm-1": 117, "symmetry": "Eg", "allowed_in": "Raman", "gruneisen_parameter": 2.1, "slope_cm-1_per_GPa": 2.4, "kinetic_energy_and_motion": "Ba 50%, O 43%"}, {"frequency_cm-1": 118, "symmetry": "Eg", "allowed_in": "Raman", "gruneisen_parameter": 2.1, "slope_cm-1_per_GPa": 2.4, "kinetic_energy_and_motion": "Ba 68%, O 31%"}, {"frequency_cm-1": 119, "symmetry": "Eu", "allowed_in": "infrared", "gruneisen_parameter": 1.1, "slope_cm-1_per_GPa": 1.3, "kinetic_energy_and_motion": "O 39%, Bi 31%, Ba 29%"}, {"frequency_cm-1": 122, "symmetry": "A1u", "allowed_in": "neither Raman nor infrared", "gruneisen_parameter": 1.1, "slope_cm-1_per_GPa": 1.3, "kinetic_energy_and_motion": "Bi 48%, Te 33%, O 19%"}, {"frequency_cm-1": 126, "symmetry": "Eg", "allowed_in": "Raman", "gruneisen_parameter": 1.1, "slope_cm-1_per_GPa": 1.4, "kinetic_energy_and_motion": "O 45%, Bi 35%, Ba 20%"}, {"frequency_cm-1": 129, "symmetry": "Eu", "allowed_in": "infrared", "gruneisen_parameter": 3.3, "slope_cm-1_per_GPa": 4.1, "kinetic_energy_and_motion": "O 40%, Ba 24%, Te 23%"}, {"frequency_cm-1": 135, "symmetry": "Eu", "allowed_in": "infrared", "gruneisen_parameter": 2.6, "slope_cm-1_per_GPa": 3.4, "kinetic_energy_and_motion": "O 35%, Ba 33%, Te 28%; shifts TeO₆ groups"}, {"frequency_cm-1": 150, "symmetry": "Eu", "allowed_in": "infrared", "gruneisen_parameter": 1.5, "slope_cm-1_per_GPa": 2.1, "kinetic_energy_and_motion": "Bi 75%, O 17%"}, {"frequency_cm-1": 151, "symmetry": "Eg", "allowed_in": "Raman", "gruneisen_parameter": 1.1, "slope_cm-1_per_GPa": 1.6, "kinetic_energy_and_motion": "Bi 76%"}, {"frequency_cm-1": 158, "symmetry": "A1g", "allowed_in": "Raman", "gruneisen_parameter": 1.0, "slope_cm-1_per_GPa": 1.5, "kinetic_energy_and_motion": "Bi 69%, Ba 17%"}, {"frequency_cm-1": 159, "symmetry": "A2g", "allowed_in": "neither Raman nor infrared", "gruneisen_parameter": 1.8, "slope_cm-1_per_GPa": 2.7, "kinetic_energy_and_motion": "O 99%; turns TeO₆ groups"}, {"frequency_cm-1": 171, "symmetry": "A1u", "allowed_in": "neither Raman nor infrared", "gruneisen_parameter": 0.97, "slope_cm-1_per_GPa": 1.6, "kinetic_energy_and_motion": "O 33%, Bi 32%, Te 28%"}, {"frequency_cm-1": 177, "symmetry": "A1g", "allowed_in": "Raman", "gruneisen_parameter": 2.03, "slope_cm-1_per_GPa": 3.5, "kinetic_energy_and_motion": "O 100%; turns TeO₆ groups"}, {"frequency_cm-1": 200, "symmetry": "A1g", "allowed_in": "Raman", "gruneisen_parameter": 1.17, "slope_cm-1_per_GPa": 2.3, "kinetic_energy_and_motion": "O 86%"}, {"frequency_cm-1": 202, "symmetry": "A1u", "allowed_in": "neither Raman nor infrared", "gruneisen_parameter": 1.14, "slope_cm-1_per_GPa": 2.2, "kinetic_energy_and_motion": "O 76%, Bi 18%"}, {"frequency_cm-1": 227, "symmetry": "Eu", "allowed_in": "infrared", "gruneisen_parameter": 0.63, "slope_cm-1_per_GPa": 1.4, "kinetic_energy_and_motion": "O 95%; bends TeO₆ groups"}, {"frequency_cm-1": 240, "symmetry": "A2u", "allowed_in": "infrared", "gruneisen_parameter": 0.72, "slope_cm-1_per_GPa": 1.7, "kinetic_energy_and_motion": "O 87%"}, {"frequency_cm-1": 244, "symmetry": "Eu", "allowed_in": "infrared", "gruneisen_parameter": 0.62, "slope_cm-1_per_GPa": 1.5, "kinetic_energy_and_motion": "O 95%; bends TeO₆ groups"}, {"frequency_cm-1": 260, "symmetry": "Eg", "allowed_in": "Raman", "gruneisen_parameter": 0.78, "slope_cm-1_per_GPa": 2.0, "kinetic_energy_and_motion": "O 97%"}, {"frequency_cm-1": 272, "symmetry": "Eu", "allowed_in": "infrared", "gruneisen_parameter": 0.72, "slope_cm-1_per_GPa": 1.9, "kinetic_energy_and_motion": "O 94%"}, {"frequency_cm-1": 278, "symmetry": "A2g", "allowed_in": "neither Raman nor infrared", "gruneisen_parameter": 1.02, "slope_cm-1_per_GPa": 2.8, "kinetic_energy_and_motion": "O 93%"}, {"frequency_cm-1": 291, "symmetry": "A2u", "allowed_in": "infrared", "gruneisen_parameter": 0.95, "slope_cm-1_per_GPa": 2.7, "kinetic_energy_and_motion": "O 96%; bends TeO₆ groups"}, {"frequency_cm-1": 296, "symmetry": "A1u", "allowed_in": "neither Raman nor infrared", "gruneisen_parameter": 1.0, "slope_cm-1_per_GPa": 2.9, "kinetic_energy_and_motion": "O 99%; bends TeO₆ groups"}, {"frequency_cm-1": 361, "symmetry": "Eu", "allowed_in": "infrared", "gruneisen_parameter": 0.57, "slope_cm-1_per_GPa": 2.0, "kinetic_energy_and_motion": "O 61%, Te 38%; bends TeO₆ groups"}, {"frequency_cm-1": 363, "symmetry": "Eu", "allowed_in": "infrared", "gruneisen_parameter": 0.49, "slope_cm-1_per_GPa": 1.7, "kinetic_energy_and_motion": "O 64%, Te 36%; bends TeO₆ groups"}, {"frequency_cm-1": 364, "symmetry": "A2u", "allowed_in": "infrared", "gruneisen_parameter": 0.31, "slope_cm-1_per_GPa": 1.1, "kinetic_energy_and_motion": "O 64%, Te 34%; bends TeO₆ groups"}, {"frequency_cm-1": 367, "symmetry": "A2g", "allowed_in": "neither Raman nor infrared", "gruneisen_parameter": 0.36, "slope_cm-1_per_GPa": 1.3, "kinetic_energy_and_motion": "O 100%; bends TeO₆ groups"}, {"frequency_cm-1": 379, "symmetry": "Eg", "allowed_in": "Raman", "gruneisen_parameter": 0.68, "slope_cm-1_per_GPa": 2.5, "kinetic_energy_and_motion": "O 100%; bends TeO₆ groups"}, {"frequency_cm-1": 381, "symmetry": "A1g", "allowed_in": "Raman", "gruneisen_parameter": 0.5, "slope_cm-1_per_GPa": 1.8, "kinetic_energy_and_motion": "O 100%; bends TeO₆ groups"}, {"frequency_cm-1": 381, "symmetry": "Eg", "allowed_in": "Raman", "gruneisen_parameter": 0.61, "slope_cm-1_per_GPa": 2.2, "kinetic_energy_and_motion": "O 100%; bends TeO₆ groups"}, {"frequency_cm-1": 396, "symmetry": "Eg", "allowed_in": "Raman", "gruneisen_parameter": 1.55, "slope_cm-1_per_GPa": 6.0, "kinetic_energy_and_motion": "O 100%; stretches Bi–O"}, {"frequency_cm-1": 407, "symmetry": "A1u", "allowed_in": "neither Raman nor infrared", "gruneisen_parameter": 0.42, "slope_cm-1_per_GPa": 1.7, "kinetic_energy_and_motion": "O 83%, Te 17%; bends TeO₆ groups"}, {"frequency_cm-1": 422, "symmetry": "Eu", "allowed_in": "infrared", "gruneisen_parameter": 1.46, "slope_cm-1_per_GPa": 6.0, "kinetic_energy_and_motion": "O 99%; stretches Bi–O"}, {"frequency_cm-1": 490, "symmetry": "A2u", "allowed_in": "infrared", "gruneisen_parameter": 1.2, "slope_cm-1_per_GPa": 5.7, "kinetic_energy_and_motion": "O 95%; stretches Bi–O"}, {"frequency_cm-1": 523, "symmetry": "Eg", "allowed_in": "Raman", "gruneisen_parameter": 1.49, "slope_cm-1_per_GPa": 7.6, "kinetic_energy_and_motion": "O 100%; stretches Te–O antisymmetrically"}, {"frequency_cm-1": 546, "symmetry": "Eg", "allowed_in": "Raman", "gruneisen_parameter": 1.44, "slope_cm-1_per_GPa": 7.6, "kinetic_energy_and_motion": "O 99%; stretches Te–O antisymmetrically"}, {"frequency_cm-1": 571, "symmetry": "Eu", "allowed_in": "infrared", "gruneisen_parameter": 1.41, "slope_cm-1_per_GPa": 7.8, "kinetic_energy_and_motion": "O 91%; stretches Te–O antisymmetrically"}, {"frequency_cm-1": 581, "symmetry": "Eu", "allowed_in": "infrared", "gruneisen_parameter": 1.4, "slope_cm-1_per_GPa": 7.9, "kinetic_energy_and_motion": "O 92%; stretches Te–O antisymmetrically"}, {"frequency_cm-1": 619, "symmetry": "A2g", "allowed_in": "neither Raman nor infrared", "gruneisen_parameter": 0.73, "slope_cm-1_per_GPa": 4.4, "kinetic_energy_and_motion": "O 97%; stretches Bi–O"}, {"frequency_cm-1": 657, "symmetry": "A1g", "allowed_in": "Raman", "gruneisen_parameter": 1.05, "slope_cm-1_per_GPa": 6.7, "kinetic_energy_and_motion": "O 100%; stretches Te–O symmetrically"}, {"frequency_cm-1": 657, "symmetry": "A1u", "allowed_in": "neither Raman nor infrared", "gruneisen_parameter": 1.18, "slope_cm-1_per_GPa": 7.6, "kinetic_energy_and_motion": "O 86%; stretches Te–O antisymmetrically"}, {"frequency_cm-1": 661, "symmetry": "A2u", "allowed_in": "infrared", "gruneisen_parameter": 0.95, "slope_cm-1_per_GPa": 6.1, "kinetic_energy_and_motion": "O 94%; stretches Bi–O"}, {"frequency_cm-1": 664, "symmetry": "A2g", "allowed_in": "neither Raman nor infrared", "gruneisen_parameter": 0.99, "slope_cm-1_per_GPa": 6.4, "kinetic_energy_and_motion": "O 100%; stretches Te–O symmetrically"}], "bulk_modulus_GPa": 103, "percent_change_of_axes_for_1_percent_of_volume": {"a": 0.24, "c": 0.51}}, "ground_state": {"method": "r²SCAN", "program": "dft", "energy_above_hull_meV_per_atom": 0, "magnetic_order": "none"}, "notes_on_the_results": {"notes": ["The line at 9 cm⁻¹ would turn imaginary within the range of volume, so its slope holds only close to the relaxed crystal.", "The lowest frequency is too near zero to tell whether the crystal would distort, since for such a vibration a real one under 20 cm⁻¹ can't be told from an imaginary one.", "Its harmonic spectrum, by frozen waves, leaves it unsettled whether any mode is imaginary. The lowest came out at 6i cm⁻¹ at q = (0, 0, 1/6).", "The remaining notes are on the crystal's structure and ground state.", "Without spin–orbit coupling, a wide gap in r²SCAN of an oxide of Bi is typically within about 10% of the measured edge of absorption."]}, "run_times": {"this_property": ["r²SCAN relaxation in a fixed cell, 5 runs (30 atoms, 72 k-points): from 17 s (3 steps) to 26 s (5 steps) on 16 vCPUs (AMD EPYC), summing to 1.8 min.", "r²SCAN DFPT Γ-point phonons with their ground state, 3 runs (30 atoms, 36 k-points): 77 s to 1.7 min each on 16 vCPUs (AMD EPYC), summing to 4.5 min.", "Together these used 1.7 vCPU-hours."]}}